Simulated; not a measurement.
{"formula": "YMg2Ni9", "space_group": "R-3m", "property": "vacancy", "of": {"defect": "Mg vacancy", "ends_as": "Ni on Mg's site, 4.4 Å from a vacancy of Ni", "charge": 0}, "method": {"name": "r²SCAN supercell, relaxed in a fixed cell", "program": "dft", "known_error": "In 25 pure metals the vacancy's energy was 0.3 eV from the measured one on average and up to 1.1 eV off; no alloy or metallic compound was checked, and of magnetic compounds only two oxides, whose O vacancies were 0.3 and 0.9 eV too high."}, "notes": ["Those differ slightly, which adds to the error of any difference between the runs, and can by itself fail a check.", "It is in a ferromagnetic supercell of 48 atoms that repeats every 9.6 Å.", "In the compound the chemical potential of Mg is at most its element's, and wherever it is lower, the vacancy costs less by as much."], "caution": "The crystal's structure or ground state is in some doubt; see the notes after the results.", "structure": {"cell": {"a": 4.809, "c": 23.393}, "sites": [["Y", "3a", 0, 0, 0], ["Mg", "6c", 0, 0, 0.144], ["Ni", "3b", 0, 0, 0.5], ["Ni", "6c", 0, 0, 0.3337], ["Ni", "18h", 0.1654, 0.8346, 0.2492]], "relaxed_in": "r²SCAN", "starting_structure": "a calculated one from the Materials Cloud three-dimensional crystals database, as copied in the data set Massive Atomic Diversity"}, "values": {"formation_energy_with_its_atom_put_in_its_element_eV": 2.39, "the_same_with_no_atom_moved_eV": 2.69, "element_as": "hcp Mg (space group P6_3/mmc)", "change_of_net_moment_muB": 1.3}, "ground_state": {"method": "r²SCAN", "program": "dft", "energy_above_hull_meV_per_atom": 0, "magnetic_order": "ferromagnetic"}, "notes_on_the_results": {"notes": ["Relaxing moves the nearest atoms: 12 Ni by 0.03 Å inwards; 3 Mg by 0.08 Å inwards. One Ni atom moves into the empty site and leaves its own, so the defect is an antisite, 4.4 Å from a vacancy of Ni. The distances that shorten by 0.4 Å or more, to under 3.6 Å, are 3 Mg–Ni from 4.37 to 2.86 Å, 1 Ni–Y from 7.81 to 3.39 Å, 3 Ni–Ni from 4.79 to 2.77 Å and 6 Ni–Ni from 6.31 to 2.81 Å.", "A learned potential (PET-OMat) gave DFT its first guess, and found no other low minimum by pushing the atoms around this vacancy. The potential also relaxed nearby atoms of other elements into the empty site. Only its lowest result was a further starting structure for DFT, with one Ni moved in from 4.4 Å away, though the nearest Ni lies at 2.8 Å. That led to the lowest form. A form with the site still empty could persist behind a barrier, which wasn't calculated. Such a search can miss a still lower form. Also relaxed: the same site from its first guess, 0.18 eV higher (its largest move is Mg's 0.16 Å).", "The remaining notes are on the crystal's structure and ground state.", "DFT often gives a metal weak moments that the real one lacks, so this one's may not be real."]}, "run_times": {"this_property": ["The learned potential PET-OMat, relaxations of a supercell with a vacancy (47 atoms, 1 defect position): 30 s on 16 vCPUs (AMD EPYC).", "r²SCAN relaxation in a fixed cell (47 atoms, 3×3×3 k-mesh, spin-polarised, 4 steps): 55 s on 16 vCPUs (Intel Xeon).", "r²SCAN single point, 3 runs (spin-polarised): from 31 s (12 atoms, 864 k-points) to 4.5 min (47 atoms, 6×6×6 k-mesh) on 16 vCPUs (Intel Xeon), summing to 5.9 min.", "r²SCAN single point (12 atoms, 108 k-points, spin-polarised): 21 s on 4 vCPUs (Intel Xeon).", "r²SCAN relaxation in a fixed cell, 2 runs (3×3×3 k-mesh, spin-polarised, 4 steps): 3.6 min (48 atoms) and 5.1 min (47 atoms) on 4 vCPUs (Intel Xeon).", "r²SCAN single point (47 atoms, 3×3×3 k-mesh, spin-polarised): 30 min on 4 vCPUs (Intel Xeon).", "r²SCAN single point (47 atoms, 6×6×6 k-mesh, spin-polarised): 9.1 min on 16 vCPUs (Intel Xeon).", "r²SCAN single point, 2 runs (47 atoms, 3×3×3 k-mesh, spin-polarised): 3.1 to 7.9 min each on 4 vCPUs (Intel Xeon).", "Together these used 7.7 vCPU-hours.", "Its runs, timed or not, include those on the perfect crystal, but not any shared ones behind its element's energy.", "Besides those, the learned potential PET-OMat, relaxations with an atom of another element moved into the empty site: 4 min on 16 vCPUs (AMD EPYC), for 64 vacancies at once."]}}